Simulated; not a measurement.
{"formula": "K2Na3I5", "space_group": "C2/m", "property": "electric field gradients and quadrupole couplings", "method": {"name": "r²SCAN+rVV10", "program": "dft", "known_error": "In our tests on 74 crystals, 83 quadrupole couplings of various elements lay typically 10% from the measured ones, and within 25% four times in five, though small ones can be far off."}, "notes": ["The gradients are for atoms at rest. Vzz is the tensor's principal value of largest size. A coupling is the size of eQVzz/h, for the isotope's tabulated quadrupole moment Q (Stone, IAEA, INDC(NDS)-0833, 2021). A site's number counts its element's sites in the structure's order.", "Spin–orbit coupling is left out, which can move the gradients at and beside I. In our tests it moved some heavy elements' by next to nothing, and Bi's in Bi₂Se₃ by over half.", "The remaining notes are on the crystal's structure and ground state.", "The gap of a halide in r²SCAN+rVV10 is typically 25 to 35% too narrow, by our tests.", "With spin–orbit coupling a gap in r²SCAN+rVV10 is usually too narrow, so it needn't be nearer the real one than the gap without."], "values": {"sites": {"K": {"Vzz_1e21_V_per_m2": -0.16, "asymmetry": 0.19, "isotope": "39K", "quadrupole_coupling_size_MHz": 0.233, "highest_NQR_line_MHz": 0.117}, "Na1": {"Vzz_1e21_V_per_m2": -0.038, "asymmetry": 0.66, "isotope": "23Na", "quadrupole_coupling_size_MHz": 0.095, "highest_NQR_line_MHz": 0.051}, "Na2": {"Vzz_1e21_V_per_m2": -0.44, "asymmetry": 0.42, "isotope": "23Na", "quadrupole_coupling_size_MHz": 1.1, "highest_NQR_line_MHz": 0.564}, "I1": {"Vzz_1e21_V_per_m2": -6.14, "asymmetry": 0.78, "Vzz_axis": "at 84° to its shortest bond (to Na)", "isotope": "127I", "quadrupole_coupling_size_MHz": 102, "highest_NQR_line_MHz": 28.0}, "I2": {"Vzz_1e21_V_per_m2": 1.74, "asymmetry": 0.02, "Vzz_axis": "at 51° to its shortest bond (to Na)", "isotope": "127I", "quadrupole_coupling_size_MHz": 28.9, "highest_NQR_line_MHz": 8.68}, "I3": {"Vzz_1e21_V_per_m2": 2.65, "asymmetry": 0.55, "Vzz_axis": "at 44° to its shortest bond (to Na)", "isotope": "127I", "quadrupole_coupling_size_MHz": 44.1, "highest_NQR_line_MHz": 12.6}}}, "structure": {"cell": {"a": 16.7, "b": 4.623, "c": 11.97, "beta": 125.36}, "sites": [["K", "4i", 0.1702, 0, 0.7667], ["Na", "2a", 0, 0, 0], ["Na", "4i", 0.387, 0, 0.6275], ["I", "2d", 0, 0.5, 0.5], ["I", "4i", 0.1972, 0, 0.3048], ["I", "4i", 0.4056, 0, 0.0817]], "relaxed_in": "r²SCAN+rVV10", "starting_structure": "a calculated one from the Alexandria database"}, "ground_state": {"method": "r²SCAN+rVV10", "program": "dft", "energy_above_hull_meV_per_atom": 33, "magnetic_order": "none"}, "notes_on_the_results": {"notes": ["By Löwdin's projections, I1's p orbital along the axis of Vzz holds 1.93 electrons, and the two across it 1.90 each on average; I2's p orbital along the axis of Vzz holds 1.90 electrons, and the two across it 1.91 each on average; I3's p orbital along the axis of Vzz holds 1.90 electrons, and the two across it 1.91 each on average. These counts move charge from anions to cations, so they compare only between sites with like neighbours, and to about 0.03 electron. In our tests an imbalance of under 0.2 electron followed the gradient poorly."]}, "run_times": {"this_property": ["r²SCAN+rVV10 single point with electric field gradients (10 atoms, 108 k-points): 11 s on 16 vCPUs (Intel Xeon).", "r²SCAN+rVV10 single point (10 atoms, 108 k-points): 18 s on 16 vCPUs (Intel Xeon).", "Together these used 7.7 vCPU-minutes."]}}